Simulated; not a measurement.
{"formula": "C10H10O5Pb", "space_group": "P-1", "property": "one free layer's structure and bands, and the energy to peel it off the crystal", "method": {"name": "r²SCAN+rVV10, with HSE06 for the gap that is marked so", "program": "dft", "known_error": "In our tests its exfoliation energies lay within the wide scatter of measurements for three crystals and 35% under the one measurement for a fourth, the gaps of 11 monolayers were on average a fifth narrower than tunnelling spectra give on a substrate (which itself narrows them), and the ionisation energies of three dichalcogenides were within 0.15 eV of the usual values on a substrate, so that with the narrow gaps their affinities came out 0.4 to 0.6 eV too large, while wide-gap BN's ionisation energy was 1.5 eV too small. Those tests were all without HSE06."}, "notes": ["Energies are for each Å² that the layer has in the crystal.", "Here k is in the reciprocal vectors of the layer's cell.", "The layer's other figures leave out spin–orbit coupling.", "The shortest contact between the crystal's layers is H–H.", "The layer was relaxed with about 14 Å of vacuum between its images, keeping its symmetry, and wasn't tested for distortions or unstable vibrations. Its cell is converged to about 0.3% by its stress, with any steps made between relaxations in fixed cells.", "The space group and the ground state are the bulk crystal's, as are the sizes of the errors in the later notes, though their warnings about the method hold for the layer too.", "The remaining notes are on the crystal's structure and ground state.", "The gap in r²SCAN+rVV10 is typically 20 to 30% too narrow, by our tests."], "caution": "Some of these results are doubtful; see the notes after them.", "structure": {"free_layer": {"layer_group_in_its_standard_setting": "p-1", "cell": {"a": 7.11, "b": 7.25, "gamma": 101.25}, "columns": ["element", "x", "y", "height_Å"], "atoms": [["Pb", 0.7752, 0.6151, -0.935], ["Pb", 0.2248, 0.3849, 0.935], ["H", 0.6677, 0.5198, -5.135], ["H", 0.5925, 0.8355, -4.697], ["H", 0.9741, 0.4482, -4.338], ["H", 0.3104, 0.5808, -3.742], ["H", 0.8196, 0.0703, -3.407], ["H", 0.3056, 0.0813, -2.91], ["H", 0.371, 0.7909, -2.845], ["H", 0.1078, 0.1755, -2.417], ["H", 0.546, 0.2186, -1.132], ["H", 0.759, 0.2067, -0.936], ["H", 0.241, 0.7933, 0.936], ["H", 0.454, 0.7814, 1.132], ["H", 0.8922, 0.8245, 2.417], ["H", 0.629, 0.2091, 2.845], ["H", 0.6944, 0.9187, 2.91], ["H", 0.1804, 0.9297, 3.407], ["H", 0.6896, 0.4192, 3.742], ["H", 0.0259, 0.5518, 4.338], ["H", 0.4075, 0.1645, 4.697], ["H", 0.3323, 0.4802, 5.135], ["C", 0.768, 0.6256, -4.596], ["C", 0.7258, 0.8016, -4.345], ["C", 0.9409, 0.5858, -4.153], ["C", 0.8552, 0.9349, -3.64], ["C", 0.0737, 0.7194, -3.463], ["C", 0.0302, 0.8969, -3.196], ["C", 0.2571, 0.6682, -2.991], ["C", 0.1641, 0.0455, -2.436], ["C", 0.2437, 0.555, -1.701], ["C", 0.199, 0.0015, -0.971], ["C", 0.801, 0.9985, 0.971], ["C", 0.7563, 0.445, 1.701], ["C", 0.8359, 0.9545, 2.436], ["C", 0.7429, 0.3318, 2.991], ["C", 0.9698, 0.1031, 3.196], ["C", 0.9263, 0.2806, 3.463], ["C", 0.1448, 0.0651, 3.64], ["C", 0.0591, 0.4142, 4.153], ["C", 0.2742, 0.1984, 4.345], ["C", 0.232, 0.3744, 4.596], ["O", 0.6741, 0.2643, -1.513], ["O", 0.0844, 0.4647, -1.283], ["O", 0.3971, 0.55, -1.089], ["O", 0.1079, 0.8536, -0.449], ["O", 0.3217, 0.122, -0.359], ["O", 0.6783, 0.878, 0.359], ["O", 0.8921, 0.1464, 0.449], ["O", 0.6029, 0.45, 1.089], ["O", 0.9156, 0.5353, 1.283], ["O", 0.3259, 0.7357, 1.513]], "relaxed_in": "r²SCAN+rVV10"}, "bulk_crystal": {"cell": {"a": 7.162, "b": 7.902, "c": 9.472, "alpha": 83.57, "beta": 76.52, "gamma": 73.03}, "sites": [["Pb", "2i", 0.2386, 0.1236, 0.4024], ["H", "2i", 0.1034, 0.0383, 0.0331], ["H", "2i", 0.0878, 0.3179, 0.7203], ["H", "2i", 0.2328, 0.575, 0.1605], ["H", "2i", 0.2719, 0.7993, 0.8801], ["H", "2i", 0.2755, 0.3915, 0.7597], ["H", "2i", 0.273, 0.7374, 0.3935], ["H", "2i", 0.3332, 0.6577, 0.7384], ["H", "2i", 0.4233, 0.1042, -0.0803], ["H", "2i", 0.4922, 0.3694, -0.0131], ["H", "2i", 0.4823, 0.7444, 0.4078], ["C", "2i", -0.0172, 0.5709, 0.8134], ["C", "2i", 0.0199, 0.7245, 0.8488], ["C", "2i", 0.1307, 0.1582, 0.0584], ["C", "2i", 0.138, 0.4365, 0.7184], ["C", "2i", 0.2044, 0.4581, 0.1294], ["C", "2i", 0.1979, 0.4923, 0.5591], ["C", "2i", 0.2152, 0.7682, 0.7912], ["C", "2i", 0.2087, 0.9247, 0.6814], ["C", "2i", 0.3129, 0.1917, -0.0022], ["C", "2i", 0.3504, 0.3423, 0.0345], ["O", "2i", 0.0522, -0.0005, 0.6338], ["O", "2i", 0.1075, 0.6408, 0.5101], ["O", "2i", 0.3407, 0.3817, 0.4835], ["O", "2i", 0.3773, 0.7984, 0.3525], ["O", "2i", 0.3645, 0.9753, 0.6367]], "relaxed_in": "r²SCAN+rVV10", "starting_structure": "a measured one from the Crystallography Open Database"}}, "values": {"exfoliation_energy_meV_per_Å2": 11.9, "exfoliation_energy_meV_per_atom": 12, "exfoliation_energy_without_relaxing_the_layer_meV_per_Å2": 14.3, "layer_band_gap_eV": 4.18, "layer_gap_is_direct": null, "layer_least_direct_gap_eV": 4.21, "layer_least_direct_gap_at": "Γ", "layer_band_gap_hse06_eV": 5.04, "layer_band_gap_with_spin_orbit_eV": 4.17, "layer_ionisation_energy_eV": 5.51, "layer_electron_affinity_eV": 1.34, "layer_magnetic_order": "none", "layer_thickness_between_outermost_nuclei_Å": 10.27, "layer_strain_when_freed_percent": {"least": -9.5, "greatest": 3.2}, "layer_spacing_in_the_crystal_Å": 9.2, "shortest_contact_between_layers_Å": 2.0}, "ground_state": {"method": "r²SCAN+rVV10", "program": "dft", "energy_above_hull_meV_per_atom": 117, "magnetic_order": "none"}, "notes_on_the_results": {"notes": ["The layer changes its shape when it's freed, with atoms moving by up to 0.8 Å.", "The layer's gap comes out indirect, with its valence top at Γ and its conduction bottom at k = (0, 0.5), but by under 0.1 eV, too little for the method to settle.", "In HSE06, by the DFT code, at the same positions and without spin–orbit coupling, the layer's gap is 5.04 eV, direct or nearly so. The crystal's gap in HSE06 is 4.67 eV.", "In the DFT code's r²SCAN+rVV10, the layer's gap is 4.17 eV with spin–orbit coupling and 4.18 eV without.", "The remaining notes are on the crystal's structure and ground state.", "The crystal's relaxation moved far from the starting structure."]}, "run_times": {"this_property": ["r²SCAN+rVV10 single point, 6 runs (52 atoms): from 9 s (9 k-points, cell with vacuum) to 16 s (16 k-points, cell with vacuum) on 16 vCPUs (AMD EPYC), summing to 76 s.", "r²SCAN+rVV10 relaxation in a fixed cell, 9 runs (52 atoms, 12 k-points, cell with vacuum): from 34 s (12 steps) to 1.9 min (35 steps) on 16 vCPUs (AMD EPYC), summing to 7.7 min.", "r²SCAN+rVV10 single point with band energies, 4 runs (52 atoms, cell with vacuum): from 28 s (16 k-points, bands at 30 k-points) to 38 s (16 k-points, bands at 48 k-points) on 16 vCPUs (AMD EPYC), summing to 2.2 min.", "HSE06 single point with band energies (52 atoms, 9 k-points, bands at 1 k-point, cell with vacuum): 41 s on 32 vCPUs (AMD EPYC).", "HSE06 single point with band energies (52 atoms, 12 k-points, bands at 1 k-point): 33 s on 16 vCPUs (AMD EPYC).", "r²SCAN+rVV10+SOC single point with band energies (52 atoms, 9 k-points, bands at 13 k-points, cell with vacuum): 59 s on 16 vCPUs (AMD EPYC).", "Together these used 3.7 vCPU-hours."]}}